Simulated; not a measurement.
{"formula": "Ca2PbPtO6", "space_group": "P2_1/c", "property": "orbital make-up of the electronic states", "method": {"name": "r²SCAN, with Löwdin's projections of the states", "program": "our DFT code", "known_error": "In our tests on 61 crystals, our DFT code and VASP agreed within 0.05 eV on a centre and 1 point on a share nine times in ten, but another choice of orbitals often changes a share by 10 to 60% of itself, and typically moves a centre by 0.1 eV, or by 0.3 for an early metal's d and 0.7 for a metal's p."}, "notes": ["Our DFT code projects the states on free atoms' orbitals, made orthogonal by Löwdin's method, and our own script averages over energy, so counts and shares are approximate.", "A shell's centre is the mean energy of the middle 80% of its filled states, over all its element's atoms, and its marks are the means around their 10% and 90% points. Its count includes its share of the bonds, so a formally empty shell has one too.", "What a shell has below the lowest energy that is counted, as in the 2s bands of N, O and F, is left out, so its count can be short.", "Energies are from the valence-band top, and states are counted down to −12 eV, or −17 for Pb 6s. A shell may have gaps between its marks, so its centre is a mean and needn't be a level. Weight in a distant band can pull a mark far out, and the centre too.", "The shares of the highest filled and the lowest empty state are means over any states that are degenerate with them. Those within 0.3 eV can differ, since a flatter band nearby can outweigh that state.", "The rest of the states lies in shells that aren't named, such as most elements' outer s, or in no orbital, as between the atoms. Most metals' empty p shells aren't projected on, so their neighbours' counts and shares take in part of that weight.", "The empty d shell of Ca is projected on for the shares, and not for the counts.", "The d shell of Ca is wide enough to take in part of the neighbours' states, so its weight in the filled states can be too high.", "These states are calculated without spin–orbit coupling, which would split Pb 6p and Pt 5d.", "The remaining notes are on the crystal's structure and ground state.", "With spin–orbit coupling a gap in r²SCAN is usually too narrow, so it needn't be nearer the real one than the gap without."], "caution": "The crystal's structure or ground state is in some doubt; see the notes after the results.", "structure": {"cell": {"a": 5.532, "b": 5.774, "c": 9.579, "beta": 124.28}, "sites": [["Ca", "4e", 0.2724, 0.0647, 0.7517], ["Pb", "2a", 0, 0, 0], ["Pt", "2d", 0.5, 0, 0.5], ["O", "4e", 0.1422, 0.0491, 0.2623], ["O", "4e", 0.2662, 0.6901, 0.0622], ["O", "4e", 0.3825, 0.2071, 0.0634]], "relaxed_in": "r²SCAN", "starting_structure": "a calculated one from the Alexandria database"}, "values": {"filled_shells": {"Pb 6s": {"electrons_per_atom": 1.0, "centre_eV": -7.92, "lower_mark_eV": -8.7, "upper_mark_eV": -2.9}, "Pb 6p": {"electrons_per_atom": 0.9, "centre_eV": -4.56, "lower_mark_eV": -6.3, "upper_mark_eV": -1.9}, "Pt 5d": {"electrons_per_atom": 7.6, "centre_eV": -3.74, "lower_mark_eV": -6.1, "upper_mark_eV": -0.5}, "O 2p": {"electrons_per_atom": 5.0, "centre_eV": -2.99, "lower_mark_eV": -5.9, "upper_mark_eV": -1.1}}, "shares_within_0.3_eV_of_the_valence_band_top_percent": {"O 2p": 58, "Pt 5d": 38, "Ca 3d": 2, "the rest": 2}, "shares_within_0.3_eV_of_the_conduction_band_bottom_percent": {"O 2p": 45, "Pt 5d": 27, "Pb 6s": 17, "Ca 3d": 3, "Pb 6p": 1, "the rest": 8}, "shares_of_the_highest_filled_state_percent": {"O 2p": 59, "Pt 5d": 38, "Ca 3d": 2, "the rest": 1}, "shares_of_the_lowest_empty_state_percent": {"O 2p": 47, "Pt 5d": 30, "Pb 6s": 13, "Ca 3d": 2, "the rest": 7}}, "ground_state": {"method": "r²SCAN", "program": "our DFT code", "energy_above_hull_meV_per_atom": 33, "magnetic_order": "none"}, "notes_on_the_results": {"notes": ["The remaining notes are on the crystal's structure and ground state.", "In our tests on compounds of Rh, Ir, Pd, Pt or Au with oxygen or a halogen, so narrow a gap in r²SCAN was typically 45 to 65% narrower than HSE06's, which may itself be too wide."]}, "run_times": {"this_property": ["Our DFT code, r²SCAN single point with density of states, 2 runs (20 atoms, 100 k-points, 700-point k-mesh for the density of states): 52 s each on 16 vCPUs (Intel Xeon).", "Of these, the runs added for the analysis of the shells (methods run: r²SCAN) used 14 vCPU-minutes.", "Of these, the runs added for the analysis of the band edges (methods run: r²SCAN) used 14 vCPU-minutes.", "A calculation may also rest on runs that weren't added for it."]}}